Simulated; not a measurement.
{"title": "On α-cristobalite SiO₂(101) with 4.9 F per nm², Hhfac hands one hfac to one Si atom, and leaves with one of the surface's halogen atoms", "sort": "barrier of a ligand exchange", "process": "A model of a step in thermal atomic layer etching. Materials and reagents are varied systematically, so this pair needn't be a known or workable etch.", "equation": "F* + Hhfac → hfac* + HF", "notation": "A star marks what is bound to the surface. Each gas is the one written molecule, though some would condense or form dimers, as those of Al and Ga do strongly. hfac is hexafluoroacetylacetonate.", "surface": "α-cristobalite SiO₂(101) with 4.9 F per nm². The reacting atom is one of the top Si atoms, chosen for its bonds to F. It starts with 3 O and 1 F as neighbours, of which 1 F is terminal. Only paths that hand the ligand to that atom were searched.", "series": [{"series": "On fluorides and fluorinated surfaces, Hhfac hands one hfac to a metal atom, and leaves with one of the surface's halogen atoms", "what_changes": "the surface", "here": "α-cristobalite SiO₂(101) with 4.9 F per nm²"}, {"series": "On α-cristobalite SiO₂(101) with 4.9 F per nm², HL hands one L to one Si atom, and leaves with one of the surface's halogen atoms", "what_changes": "the ligand L", "here": "hfac"}], "method": {"slab": "The slab was cut from the bulk crystal, with two sheets of tetrahedra. Its lowest layers are held at the bulk's places, and their cut bonds are capped with H. Its top was annealed with the learned potential PET-MAD-S 1.6, and r²SCAN+rVV10 then chose among several forms. For this record DFT relaxed all but the 40 held atoms of the slab's 104 (Si₃₂H₈O₅₆F₈), in a periodic cell of 12.86 by 12.86 Å at 99° (1.63 nm²) that is 25 Å high.", "dft": "Plane-wave PAW DFT, with a cutoff of 570 eV (around which the plane waves fade out), the Γ point alone, Gaussian smearing of 0.02 eV and a dipole correction. Each gas is one molecule in a box, at the same cutoff. Structures were converged on r²SCAN+rVV10's own forces, to 0.03 eV/Å unless a doubt says otherwise, by our optimiser, in which a learned potential only chooses the next point. Each energy is then a single point with a search for lower electronic states, magnetic ones included. The values in HSE06-D3(BJ), rev-vdW-DF2, RPBE and ωB97M-V are such single points on r²SCAN+rVV10's structures, and not those methods' own minima or saddles. RPBE has no dispersion term, so can put a state that dispersion binds, as it does a large adsorbed molecule, far too high.", "search": "Paths were searched with the potential PET-MAD (PET-MAD-S 1.6, learned from r²SCAN without spin), with D3(BJ) added. From 2 choices of reacting atoms it relaxed 224 poses with the bonds half made, tried to climb from 34 of them to saddles, and drove the bonds from 20 other starts, and found 19 paths, repeats included. 3 of the lowest paths were then tried in DFT. The record gives one that runs downhill from the gas if there is one, and otherwise the lowest, preferring those without side reactions. Each saddle has a negative curvature in DFT, and was followed down on both sides. A lower path, or another reaction altogether, may exist. Any barrier between the gas and the path's start wasn't searched for in DFT. Where a path's products lie above its saddle, it was ranked mostly by their energy in the potential. The potential also searched for deeper bound states, from about 30 starts in which the ligand had already passed. By the potential, none was deep enough for its rise to the products to exceed the path's largest.", "zero_point_terms": "They are harmonic, from the vibrations of 20 atoms at and around the reacting bonds, with all the others held.", "warnings": "The optimiser's points go through the program's interface for dynamics, which can warn of a trajectory's energy whenever the search jumps to an unrelated structure. A real change of electronic state at a given structure shows against its single point, and is then listed as a doubt."}, "known_errors": ["This sort missed our check against the temperatures at which chlorosilanes begin to exchange Cl for F on fluoride powders, which tests only an order. Over 14 cases, the path's highest point over the free reagent in r²SCAN+rVV10 put 16 of 22 like pairs (73%) in the measured order, where the mark was 75% and chance gives 50%. No other reagent or sort of surface was tested. Si(CH₃)₄, which doesn't react, lay above SiCl₄ on 5 of the 5 fluorides that have both values, where the mark was 5 of 6. No single step's measured barrier was found.", "A search with twice the effort and another seed led DFT to a highest saddle or a product over 0.1 eV lower in 8 of 28 repeated cases (by up to 1.19 eV), and to another sort of outcome in 3. On bare oxides alone, it found a lower one in 4 of 7. A finer k-mesh changed 14 cases' energies by 0.003 eV on average (0.4% of their mean size), and by at most 0.01.", "Molecules and crystals passed our check of the changes between like cases, against measured or tabulated enthalpies, which include the vibrations that these energies lack. r²SCAN+rVV10's mean errors, with their shares of the enthalpies' mean size, were 0.17 eV (5%) for 19 sublimations of halides, 0.10 eV (9%) for 13 gaseous dimers and adducts, 0.31 eV (33%) for 9 gas reactions that each exchange two to four F for Cl (half of it from InF₃ alone) and 0.33 eV (35%) for 4 reactions that form gaseous acetylacetonates. In the first two groups its values mostly lie above the enthalpies. On r²SCAN+rVV10's structures the four shares were 4, 8, 50 and 52% in HSE06-D3(BJ); 11, 10, 39 and 46% in rev-vdW-DF2; 43, 42, 41 and 53% in RPBE; 4, 5, 35 and 24% in ωB97M-V.", "Energies are electronic ones, extrapolated to no smearing, with no zero-point, thermal or entropy terms and no spin–orbit coupling. They hold for this slab and coverage, and the slab's size wasn't varied for this case."], "doubts": ["Some of these results are doubtful; see the notes after them."], "reacting_bonds": {"site_and_mechanism": "H goes to a terminal F of the same Si atom", "bonds_to_form": ["O106–Si82", "H105–F102"], "bonds_to_break": ["H105–O118"], "bonds_free_to_break_or_stay": ["F102–Si82"]}, "outcome": "One saddle was found on the path. The step's largest rise is from the adsorbed complex to the products apart.", "values": [{"quantity": "barrier", "definition": "The energy of the saddle less that of the adsorbed complex. The path itself starts 0.08 eV above the latter, and no barrier between those two was calculated.", "eV": {"r²SCAN+rVV10": 1.27, "HSE06-D3(BJ)": 1.37, "rev-vdW-DF2": 1.32, "RPBE": 1.8, "ωB97M-V": 1.3}, "agreement": "The slab's 4 methods with dispersion span 0.10 eV, or 8% of r²SCAN+rVV10's value.", "zero_point_term_to_add_eV": {"r²SCAN+rVV10": -0.08}}, {"quantity": "saddle's energy from the gas", "definition": "The energy of the saddle less that of the reactants apart. It's negative where the saddle lies below the gas's level.", "eV": {"r²SCAN+rVV10": 0.72, "HSE06-D3(BJ)": 0.94, "rev-vdW-DF2": 0.93, "RPBE": 2.12, "ωB97M-V": 0.78}, "agreement": "The slab's 4 methods with dispersion agree on the sign, and span 0.22 eV, or 31% of r²SCAN+rVV10's value. RPBE, without dispersion, has the same sign as r²SCAN+rVV10.", "zero_point_term_to_add_eV": {"r²SCAN+rVV10": -0.06}}, {"quantity": "reverse barrier", "definition": "The energy of the saddle less that of the path's end.", "eV": {"r²SCAN+rVV10": 0.09, "HSE06-D3(BJ)": 0.14, "rev-vdW-DF2": 0.06, "RPBE": 0.12, "ωB97M-V": 0.17}, "agreement": "The slab's 4 methods with dispersion span 0.11 eV.", "zero_point_term_to_add_eV": {"r²SCAN+rVV10": -0.06}}, {"quantity": "largest rise", "definition": "Each method's own largest rise from one state to a later one, between the reactants and the products, among the states that it calculated. In r²SCAN+rVV10 it's from the adsorbed complex to the products apart.", "eV": {"r²SCAN+rVV10": 1.39, "HSE06-D3(BJ)": 1.37, "rev-vdW-DF2": 1.32, "RPBE": 2.12, "ωB97M-V": 1.3}, "agreement": "The slab's 4 methods with dispersion span 0.09 eV, or 6% of r²SCAN+rVV10's value.", "zero_point_term_to_add_eV": {"r²SCAN+rVV10": -0.12}}, {"quantity": "adsorption energy", "definition": "The energy of the adsorbed complex less that of the reactants apart. It's negative where the gas binds, before it reacts. Only places near the reacting sites were searched.", "eV": {"r²SCAN+rVV10": -0.54, "HSE06-D3(BJ)": -0.43, "rev-vdW-DF2": -0.39, "RPBE": 0.32, "ωB97M-V": -0.52}, "agreement": "The slab's 4 methods with dispersion agree on the sign, and span 0.15 eV, or 28% of r²SCAN+rVV10's value. RPBE, without dispersion, has the opposite sign to r²SCAN+rVV10.", "zero_point_term_to_add_eV": {"r²SCAN+rVV10": 0.02}}, {"quantity": "reaction energy", "definition": "The energy of the products apart less that of the reactants apart. It's negative where the step releases energy. The surface after was relaxed from this path's end, and may not be in its lowest form.", "eV": {"r²SCAN+rVV10": 0.84, "HSE06-D3(BJ)": 0.8, "rev-vdW-DF2": 0.9, "RPBE": 1.51, "ωB97M-V": 0.67}, "agreement": "The slab's 4 methods with dispersion agree on the sign, and span 0.23 eV, or 27% of r²SCAN+rVV10's value. RPBE, without dispersion, has the same sign as r²SCAN+rVV10.", "zero_point_term_to_add_eV": {"r²SCAN+rVV10": -0.1}}, {"quantity": "reaction energy before anything leaves", "definition": "The energy of the path's end less that of the reactants apart.", "eV": {"r²SCAN+rVV10": 0.64, "HSE06-D3(BJ)": 0.8, "rev-vdW-DF2": 0.87, "RPBE": 1.99, "ωB97M-V": 0.61}, "agreement": "The slab's 4 methods with dispersion agree on the sign, and span 0.26 eV, or 41% of r²SCAN+rVV10's value. RPBE, without dispersion, has the same sign as r²SCAN+rVV10.", "zero_point_term_to_add_eV": {"r²SCAN+rVV10": 0.0}}, {"quantity": "desorption energy of what leaves", "definition": "The energy of the products apart less that of the path's end. It includes the surface's relaxation afterwards, and no barrier to it was searched for.", "eV": {"r²SCAN+rVV10": 0.2, "HSE06-D3(BJ)": 0.0, "rev-vdW-DF2": 0.04, "RPBE": -0.48, "ωB97M-V": 0.05}, "agreement": "The slab's 4 methods with dispersion span 0.20 eV, or 100% of r²SCAN+rVV10's value. RPBE, without dispersion, has the opposite sign to r²SCAN+rVV10.", "zero_point_term_to_add_eV": {"r²SCAN+rVV10": -0.1}}, {"quantity": "reaction energy once the surface has settled", "definition": "The same equation's energy, with the surface after in the lowest form that a separate search found for the ligand on that atom. It was relaxed by DFT, at a cutoff of 570 eV throughout, and no path to it was calculated. This record's doubts don't cover that form.", "eV": {"r²SCAN+rVV10": 0.64, "rev-vdW-DF2": 0.71, "RPBE": 1.35, "HSE06-D3(BJ)": 0.62, "ωB97M-V": 0.48}, "agreement": "The slab's 4 methods with dispersion agree on the sign, and span 0.23 eV, or 36% of r²SCAN+rVV10's value. RPBE, without dispersion, has the same sign as r²SCAN+rVV10."}], "rate_constants": {"about": "log₁₀ of rates in s⁻¹ over one saddle at one site, by harmonic transition-state theory. Each takes its method's energies, and r²SCAN+rVV10's quantum vibrations of the atoms that the zero-point terms cover, with those under 50 cm⁻¹ raised to that. The spread is that of the methods with dispersion. It isn't the whole error, since tunnelling, other paths, anharmonic motion and the other atoms' entropy are left out. None is given where a barrier is too low for the theory, or from a molecule that the method binds by under 3kT. They haven't been checked against measurements, and aren't rates of growth or etching.", "tables": [{"of": "From the gas over the saddle. It's for a free site and an ideal gas at 1 Torr, and holds while adsorbed molecules mostly desorb again. None is given where they would mostly fill the site. The products lie above this saddle, so the whole step can be far slower.", "rates": [{"celsius": 150, "log10_per_second": {"r²SCAN+rVV10": -9.7, "HSE06-D3(BJ)": -12.3, "rev-vdW-DF2": -12.2, "RPBE": -26.3, "ωB97M-V": -10.3}, "spread_in_decades": 2.6}, {"celsius": 250, "log10_per_second": {"r²SCAN+rVV10": -8.1, "HSE06-D3(BJ)": -10.1, "rev-vdW-DF2": -10.1, "RPBE": -21.5, "ωB97M-V": -8.6}, "spread_in_decades": 2.0}, {"celsius": 350, "log10_per_second": {"r²SCAN+rVV10": -6.9, "HSE06-D3(BJ)": -8.7, "rev-vdW-DF2": -8.6, "RPBE": -18.2, "ωB97M-V": -7.4}, "spread_in_decades": 1.8}]}, {"of": "From the adsorbed complex over the saddle. The molecule can desorb instead, so this doesn't rank gases by how readily they react. The products lie above this saddle, so the whole step can be far slower.", "rates": [{"celsius": 150, "log10_per_second": {"r²SCAN+rVV10": -2.7, "HSE06-D3(BJ)": -4.0, "rev-vdW-DF2": -3.4, "RPBE": null, "ωB97M-V": -3.1}, "spread_in_decades": 1.3}, {"celsius": 250, "log10_per_second": {"r²SCAN+rVV10": 0.0, "HSE06-D3(BJ)": -1.0, "rev-vdW-DF2": -0.6, "RPBE": null, "ωB97M-V": -0.3}, "spread_in_decades": 1.0}, {"celsius": 350, "log10_per_second": {"r²SCAN+rVV10": 1.8, "HSE06-D3(BJ)": 1.0, "rev-vdW-DF2": 1.3, "RPBE": null, "ωB97M-V": 1.5}, "spread_in_decades": 0.8}]}]}, "states": {"about": "All of these are r²SCAN+rVV10's, unless a key names another method. An atom's number is its place in the cell, and a bonded neighbour is any atom within about 1.3 times the sum of the covalent radii, which at a saddle can be a mere contact. Energies count from the surface before the step, with any arriving gas far away. An imaginary wavenumber is from DFT's curvature along a direction that the optimiser's model gave, so its size is a lower limit. Stiff vibrations are the harmonic ones above 1300 cm⁻¹, of the atoms around the reacting bonds alone. A slab's gap and edges are those of the whole thin slab at its k-points, surface states and underside included, so they aren't the material's own. Where a molecule has no bound empty level, its LUMO is a state of its box. The dipole is the whole cell's, and is positive where its positive end is on top.", "in_order": [{"state": "the surface before the step", "is": "a minimum", "lengths_Å": {"F102–Si82": 1.57}, "bonded_neighbours_Å": {"Si82": "F102 1.57, O86 1.61, O80 1.61, O58 1.62", "F102": "Si82 1.57"}, "bader_charges_e": {"Si82": 3.37, "F102": -0.86}, "gap_eV": {"r²SCAN+rVV10": 7.07, "HSE06-D3(BJ)": 8.23}, "band_edges_from_the_vacuum_eV": {"r²SCAN+rVV10": {"highest_filled": -9.39, "lowest_empty": -2.32}, "HSE06-D3(BJ)": {"highest_filled": -10.29, "lowest_empty": -2.06}}, "dipole_e_Å": -1.07}, {"state": "the arriving gas", "is": "a molecule of C₅H₂O₂F₆", "lengths_Å": {"H105–O118": 1.01}, "stiff_vibrations_per_cm": [1330, 1401, 1477, 1655, 1692, 2896, 3244], "bonded_neighbours_Å": {"H105": "O118 1.01", "O106": "C107 1.23", "O118": "H105 1.01, C113 1.31"}, "bader_charges_e": {"H105": 0.65, "O106": -1.15, "O118": -1.16}, "homo_lumo_gap_eV": {"r²SCAN+rVV10": 3.76, "HSE06-D3(BJ)": 4.67}}, {"state": "the adsorbed complex", "is": "a minimum off the path, the lowest that was found with the gas whole, which may lie at another site", "energy_eV": -0.54, "lengths_Å": {"H105–O118": 1.01, "H105–O86": 2.33, "C107–F97": 2.95}, "stiff_vibrations_per_cm": [1317, 1394, 1475, 1635, 1674, 2909, 3254], "bonded_neighbours_Å": {"O86": "Si82 1.61, Si62 1.61", "F97": "Si73 1.58", "H105": "O118 1.01", "C107": "O106 1.24, C112 1.42, C108 1.54", "O118": "H105 1.01, C113 1.30"}, "bader_charges_e": {"O86": -1.67, "F97": -0.87, "H105": 0.65, "C107": 0.98, "O118": -1.17, "sum over the atoms from the gas": 0.0}, "gap_eV": {"r²SCAN+rVV10": 3.68, "HSE06-D3(BJ)": 4.58}, "dipole_e_Å": -0.84}, {"state": "the path's start", "is": "a minimum", "energy_eV": -0.46, "lengths_Å": {"O106–Si82": 4.19, "H105–F102": 2.66, "H105–O118": 1.01, "F102–Si82": 1.57}}, {"state": "the saddle", "is": "a saddle", "energy_eV": 0.72, "lengths_Å": {"O106–Si82": 1.72, "H105–F102": 1.12, "H105–O118": 1.21, "F102–Si82": 2.0}, "angles_deg": {"F102–Si82–O106": 76, "O118–H105–F102": 170, "Si82–F102–H105": 117}, "imaginary_wavenumber_per_cm": 162, "stiff_vibrations_per_cm": [1331, 1425, 1521, 1672, 1723, 3226], "bonded_neighbours_Å": {"Si82": "O58 1.62, O80 1.62, O86 1.64, O106 1.72, F102 2.00", "F102": "H105 1.12, Si82 2.00", "H105": "F102 1.12, O118 1.21", "O106": "C107 1.30, Si82 1.72", "O118": "H105 1.21, C113 1.24"}, "bader_charges_e": {"Si82": 3.37, "F102": -0.8, "H105": 0.71, "O106": -1.39, "O118": -1.16}, "gap_eV": {"r²SCAN+rVV10": 3.57, "HSE06-D3(BJ)": 4.47}, "dipole_e_Å": -0.48}, {"state": "the path's end", "is": "a minimum", "energy_eV": 0.64, "lengths_Å": {"O106–Si82": 1.67, "H105–F102": 0.99, "H105–O118": 1.43, "F102–Si82": 2.52}, "stiff_vibrations_per_cm": [1324, 1461, 1620, 1730, 2732, 3221], "bonded_neighbours_Å": {"Si82": "O86 1.61, O80 1.61, O58 1.61, O106 1.67", "F102": "H105 0.99", "H105": "F102 0.99", "O106": "C107 1.31, Si82 1.67", "O118": "C113 1.22"}, "bader_charges_e": {"Si82": 3.37, "F102": -0.79, "H105": 0.74, "O106": -1.41, "O118": -1.15}, "gap_eV": {"r²SCAN+rVV10": 3.7, "HSE06-D3(BJ)": 4.64}, "dipole_e_Å": -0.66}, {"state": "the surface after the step", "is": "a minimum", "lengths_Å": {"O106–Si82": 1.63}, "stiff_vibrations_per_cm": [1320, 1443, 1660, 1780, 3221], "bonded_neighbours_Å": {"Si82": "O86 1.60, O80 1.61, O58 1.61, O106 1.63", "O106": "C107 1.33, Si82 1.63", "O118": "C113 1.21"}, "bader_charges_e": {"Si82": 3.36, "O106": -1.43, "O118": -1.13}, "gap_eV": {"r²SCAN+rVV10": 3.33, "HSE06-D3(BJ)": 4.73}, "band_edges_from_the_vacuum_eV": {"r²SCAN+rVV10": {"highest_filled": -7.26, "lowest_empty": -3.94}, "HSE06-D3(BJ)": {"highest_filled": -8.26, "lowest_empty": -3.53}}, "dipole_e_Å": -0.94}, {"state": "the leaving gas", "is": "a molecule of HF", "lengths_Å": {"H105–F102": 0.92}, "stiff_vibrations_per_cm": [4093], "bonded_neighbours_Å": {"F102": "H105 0.92", "H105": "F102 0.92"}, "bader_charges_e": {"F102": -0.72, "H105": 0.72}, "homo_lumo_gap_eV": {"r²SCAN+rVV10": 9.74, "HSE06-D3(BJ)": 10.74}}]}, "structures": {"about": "Positions in Å of the reacting groups and the atoms that hold them, with the vacuum along +z. The minima and saddles are r²SCAN+rVV10's. The slab is periodic in its plane, so two bonded atoms may be printed a cell apart.", "the path's start": "O58 3.67 1.54 11.73; O80 2.19 3.59 12.38; Si82 3.50 2.75 12.79; O86 4.79 3.70 12.83; F102 3.30 2.17 14.23; H105 5.61 1.29 15.19; O106 7.01 2.11 14.98; C107 7.64 1.68 15.96; C108 9.05 2.27 16.19; F109 9.77 2.22 15.06; F110 8.94 3.55 16.56; F111 9.72 1.62 17.15; C112 7.16 0.70 16.87; C113 5.90 0.20 16.66; C114 5.29 -0.89 17.51; F115 4.16 -0.45 18.08; F116 5.00 -1.95 16.76; F117 6.13 -1.28 18.48; O118 5.11 0.59 15.70; H119 7.76 0.34 17.68", "the saddle": "O58 3.81 1.61 11.78; O80 2.25 3.68 12.42; Si82 3.47 2.72 12.90; O86 4.77 3.73 12.82; F102 2.02 1.44 13.40; H105 2.09 0.96 14.42; O106 3.71 2.45 14.58; C107 4.61 1.89 15.33; C108 5.96 2.61 15.48; F109 6.76 2.34 14.44; F110 5.78 3.93 15.54; F111 6.59 2.22 16.59; C112 4.39 0.74 16.03; C113 3.15 0.04 16.04; C114 3.07 -1.14 17.03; F115 3.10 -0.68 18.29; F116 1.97 -1.85 16.85; F117 4.14 -1.94 16.86; O118 2.11 0.28 15.42; H119 5.18 0.36 16.66", "the path's end": "O58 3.79 1.57 11.84; O80 2.30 3.62 12.44; Si82 3.61 2.79 12.86; O86 4.88 3.77 12.81; F102 1.68 1.31 13.54; H105 1.86 0.91 14.43; O106 3.68 2.33 14.47; C107 4.57 1.88 15.32; C108 5.88 2.67 15.45; F109 6.70 2.40 14.42; F110 5.65 3.98 15.48; F111 6.54 2.33 16.57; C112 4.37 0.81 16.13; C113 3.18 0.01 16.19; C114 3.28 -1.18 17.18; F115 3.41 -0.71 18.43; F116 2.20 -1.95 17.12; F117 4.36 -1.92 16.89; O118 2.11 0.17 15.62; H119 5.17 0.54 16.80"}, "notes_on_the_results": {"doubts": ["This path leaves the surface 0.20 eV above its lowest form, so its reaction energy, and any rise to its products, overstate what the exchange has to cost."]}, "run_times": ["search for a molecule's low forms with the learned potential OrbMol-v2, 2 runs (2 to 15 atoms): 16 to 82 s each on 8 vCPUs (AMD EPYC).", "search for the step's paths with the learned potential PET-MAD and D3(BJ) (119 atoms): 3,591 s on 16 vCPUs (AMD EPYC).", "r²SCAN+rVV10 relaxation, with the learned potential PET-MAD choosing the steps, 9 runs (104 to 119 atoms): 33 to 100 s each on 16 vCPUs (AMD EPYC, Intel Xeon).", "r²SCAN+rVV10 single point, with a search for lower electronic states, 12 runs (104 to 119 atoms): 45 to 181 s each on 16 vCPUs (AMD EPYC, Intel Xeon).", "r²SCAN+rVV10 relaxation of a molecule in the DFT code, with the learned potential PET-MAD choosing the steps, 3 runs (2 to 15 atoms): 15 to 44 s each on 8 vCPUs (AMD EPYC).", "r²SCAN+rVV10 single point of a molecule in the DFT code, with a search for lower electronic states, 4 runs (2 to 15 atoms): 14 to 38 s each on 8 vCPUs (AMD EPYC, Intel Xeon).", "r²SCAN+rVV10 search for saddles and their ends in the DFT code, with the learned potential PET-MAD choosing the steps (119 atoms): 1,109 s on 16 vCPUs (AMD EPYC).", "rev-vdW-DF2 single point of a molecule in the DFT code, with a search for lower electronic states, 3 runs (2 to 15 atoms): 14 to 22 s each on 8 vCPUs (AMD EPYC).", "RPBE single point of a molecule in the DFT code, with a search for lower electronic states, 3 runs (2 to 15 atoms): 8 to 12 s each on 8 vCPUs (AMD EPYC).", "HSE06-D3(BJ) single point of a molecule in the DFT code, with a search for lower electronic states, 2 runs (15 atoms): 17 to 19 s each on one H200.", "ωB97M-V single point of a molecule in the DFT code, with a search for lower electronic states, 2 runs (15 atoms): 18 to 22 s each on one H200.", "HSE06-D3(BJ) single point of a molecule in the DFT code, with a search for lower electronic states, 2 runs (2 atoms): 13 to 19 s each on 8 vCPUs (AMD EPYC).", "ωB97M-V single point of a molecule in the DFT code, with a search for lower electronic states, 2 runs (2 atoms): 36 to 66 s each on 8 vCPUs (AMD EPYC).", "rev-vdW-DF2 single point, with a search for lower electronic states, 3 runs (104 to 117 atoms): 32 to 120 s each on 16 vCPUs (AMD EPYC, Intel Xeon).", "RPBE single point, with a search for lower electronic states, 3 runs (104 to 117 atoms): 19 to 43 s each on 16 vCPUs (AMD EPYC).", "HSE06-D3(BJ) single point, with a search for lower electronic states, 2 runs (104 to 117 atoms): 16 to 17 s each on one H200.", "ωB97M-V single point, with a search for lower electronic states, 2 runs (104 to 117 atoms): 29 to 45 s each on one H200.", "rev-vdW-DF2 single points on 4 structures in the DFT code, with a search for lower electronic states (119 atoms): 156 s on 16 vCPUs (AMD EPYC).", "RPBE single points on 4 structures in the DFT code, with a search for lower electronic states (119 atoms): 160 s on 16 vCPUs (AMD EPYC).", "HSE06-D3(BJ) single points on 4 structures in the DFT code, with a search for lower electronic states (119 atoms): 50 s on one H200.", "ωB97M-V single points on 4 structures in the DFT code, with a search for lower electronic states (119 atoms): 128 s on one H200.", "r²SCAN+rVV10 force constants by finite differences in the DFT code, 5 runs (104 to 119 atoms): 197 to 1,761 s each on 16 vCPUs (AMD EPYC, Intel Xeon).", "r²SCAN+rVV10 force constants by finite differences in the DFT code, 2 runs (2 to 15 atoms): 41 to 638 s each on 8 vCPUs (AMD EPYC).", "search for bound states with the learned potential PET-MAD and D3(BJ) (119 atoms): 251 s on 16 vCPUs (Intel Xeon).", "HSE06-D3(BJ) single point, with a search for lower electronic states (104 atoms): 127 s on 16 vCPUs (AMD EPYC).", "ωB97M-V single point, with a search for lower electronic states (104 atoms): 360 s on 16 vCPUs (AMD EPYC).", "search for low forms with the learned potential PET-MAD and D3(BJ) (117 atoms): 1,697 s on 16 vCPUs (AMD EPYC).", "r²SCAN+rVV10 relaxation of a molecule in the DFT code, with the learned potential OrbMol-v2 choosing the steps, 2 runs (2 to 15 atoms): 12 to 27 s each on 16 vCPUs (AMD EPYC).", "r²SCAN+rVV10 single point of a molecule in the DFT code, with a search for lower electronic states (15 atoms): 29 s on 16 vCPUs (AMD EPYC).", "rev-vdW-DF2 single point of a molecule in the DFT code, with a search for lower electronic states (15 atoms): 20 s on 16 vCPUs (AMD EPYC).", "RPBE single point of a molecule in the DFT code, with a search for lower electronic states (15 atoms): 13 s on 16 vCPUs (AMD EPYC)."]}